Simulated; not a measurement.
{"formula": "Ba3Zn2Ga4", "space_group": "P-6m2", "property": "magnetic ground state among collinear orders", "method": {"name": "r²SCAN", "program": "dft", "known_error": "On metals with no moment on V to Ni or in an f shell in our tests, it told rightly whether a magnet has a net moment or is an antiferromagnet in 4 of 7, gave moments to 7 of 18 that have no magnetic order, and made weak magnets' moments several times too large. Its competing phases and elements may have used any of our builds. Put on one zero, their energies agreed within 0.13 meV per atom in nine of ten, but about one magnetic run in fifty ended in another state."}, "notes": ["The moments are spins alone, and a site's is that within a sphere whose radius is about 0.4 of its atom's shortest bond.", "A label such as Ga1 counts that element's sites, in the structure's order."], "caution": "Some of these results are doubtful; see the notes after them.", "values": {"magnetic_order": "ferrimagnetic", "kind_of_order_is_decided_in_this_method": false, "net_moment_μB_per_formula_unit": 0.13, "magnetisation_T": 0.006, "site_moments_μB": {"Ga1": -0.06, "Ga2": 0.06, "Ga3": -0.05, "Ga4": 0.05, "Ga5": 0.05}, "spin_polarisation_at_fermi_level_percent": -16, "list_of_orders": [{"order": "weak moments", "energy_meV_per_magnetic_atom": 0}, {"order": "no moments", "energy_meV_per_magnetic_atom": 2.0}]}, "structure": {"cell": {"a": 4.404, "c": 30.757}, "sites": [["Ba", "2g", 0, 0, 0.084], ["Ba", "2g", 0, 0, 0.2507], ["Ba", "2g", 0, 0, 0.4164], ["Zn", "1c", "1/3", "2/3", 0], ["Zn", "1e", "2/3", "1/3", 0], ["Zn", "2h", "1/3", "2/3", 0.3336], ["Ga", "1d", "1/3", "2/3", 0.5], ["Ga", "1f", "2/3", "1/3", 0.5], ["Ga", "2h", "1/3", "2/3", 0.1671], ["Ga", "2i", "2/3", "1/3", 0.1671], ["Ga", "2i", "2/3", "1/3", 0.3336]], "relaxed_in": "r²SCAN", "starting_structure": "a calculated one from the Alexandria database"}, "ground_state": {"method": "r²SCAN", "program": "dft", "energy_above_hull_meV_per_atom": 23}, "notes_on_the_results": {"notes": ["Another order lies about as low in the rougher runs, and the net moment is small, so the kind of order isn't decided.", "By their coarse meshes of k-points, the list's energies can be several meV off.", "The polarisation is averaged over about 0.1 eV, and is negative since it favours the minority spin.", "Spins are opposed in all of the Ga1–Ga2 pairs at 2.54 Å and in all of the Ga3–Ga4 pairs at 2.54 Å. DFT often gives a metal weak moments that the real one lacks, so this one's may not be real.", "This is the lowest state found from seven collinear starts. The list's distances and energies, per Ga, are from rougher runs with fewer k-points, on the structure relaxed from parallel spins. With the two compared states relaxed and with the full k-points, the best other state whose large spins aren't parallel, which has no moments, lies 4.6 meV per Ga higher."]}}